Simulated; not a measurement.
{"formula": "Ta5Ge3", "space_group": "I4/mcm", "property": "phonon spectrum", "method": {"name": "harmonic phonons by finite displacements in r²SCAN", "program": "The DFT code for the forces and phonopy 4.13 for the interpolation, with our own scripts for the force constants and sums", "known_error": "In our tests on crystals that r²SCAN makes metals without moments, the entropy at 298 K was typically 2% from the measured one and at worst 13% too low (13 crystals), the highest optical frequency at Γ, without any longitudinal shift, typically 4% and at worst 14% (14), and the zone's boundary wasn't tested."}, "notes": ["The force constants are from frozen waves at 8 distinct wavevectors, on a superlattice that is at least 20 Å across.", "The electrons are smeared by 0.15 eV, which weakens any anomaly that comes from the Fermi surface.", "The sums over the modes are given whether or not the crystal survives to each temperature, and leave out anharmonicity, thermal expansion and the electrons' part.", "The k-points can move a metal's low modes far: in our tests a denser mesh raised one by half in one metal, and made a large imaginary one real in another.", "An instability that the Fermi surface causes between the calculated wavevectors could be missed, as could a weak one to a uniform strain.", "The Debye temperature is that of a Debye spectrum with the same mean frequency, and can lie far from the usual one, which rests on the sound waves.", "The dispersion's lines are in the reciprocal axes of the conventional cell, and run from Γ up to the wave that doubles the primitive cell. A point with * is interpolated, which is least sure for the lowest branches, and can make a real mode imaginary.", "Wavevectors q are in the reciprocal axes of the conventional cell. After ≡ comes the shortest equivalent one.", "The values leave out spin–orbit coupling."], "values": {"has_imaginary_modes": false, "highest_frequency_cm-1": 293, "optical_frequencies_at_gamma_cm-1": [69, 69, 89, 101, 101, 101, 102, 102, 103, 117, 120, 120, 127, 127, 127, 127, 132, 137, 140, 140, 146, 146, 146, 146, 153, 153, 159, 159, 172, 172, 179, 226, 228, 232, 232, 241, 241, 249, 249, 252, 262, 265, 265, 277, 291], "frequencies_at_zone_boundary_cm-1": {"q = (1/2, 1/2, 0)": [52, 56, 64, 70, 81, 85, 87, 97, 100, 105, 106, 106, 110, 110, 117, 118, 127, 129, 130, 130, 134, 138, 139, 140, 145, 145, 151, 151, 152, 160, 160, 169, 170, 181, 232, 232, 234, 242, 242, 244, 246, 252, 253, 254, 259, 265, 276, 293], "q = (0, 0, 1) ≡ (1, 0, 0)": [69, 69, 69, 72, 73, 84, 84, 85, 85, 99, 99, 108, 110, 116, 116, 117, 123, 130, 134, 134, 137, 137, 140, 143, 143, 153, 153, 160, 161, 162, 165, 165, 166, 182, 232, 232, 234, 236, 236, 239, 246, 250, 250, 254, 271, 271, 276, 291], "q = (1/2, 0, 1/2)": [75, 75, 84, 84, 89, 89, 100, 100, 100, 100, 109, 109, 115, 115, 120, 120, 123, 123, 126, 126, 134, 134, 137, 137, 141, 141, 149, 149, 155, 155, 169, 169, 198, 198, 236, 236, 239, 239, 242, 242, 250, 250, 252, 252, 260, 260, 266, 266]}, "dispersion_cm-1": {"(ζ, 0, 0)": {"ζ = 0": [0, 0, 0, 69, 69, 89, 101, 101, 101, 102, 102, 103, 117, 120, 120, 127, 127, 127, 127, 132, 137, 140, 140, 146, 146, 146, 146, 153, 153, 159, 159, 172, 172, 179, 226, 228, 232, 232, 241, 241, 249, 249, 252, 262, 265, 265, 277, 291], "ζ = 1/2*": [41, 48, 70, 75, 83, 85, 88, 89, 100, 103, 106, 107, 108, 110, 112, 123, 124, 125, 127, 131, 139, 140, 144, 145, 145, 149, 152, 153, 156, 160, 161, 169, 171, 181, 227, 232, 232, 236, 241, 247, 247, 250, 254, 255, 262, 267, 277, 292], "ζ = 1": [69, 69, 69, 72, 73, 84, 84, 85, 85, 99, 99, 108, 110, 116, 116, 117, 123, 130, 134, 134, 137, 137, 140, 143, 143, 153, 153, 160, 161, 162, 165, 165, 166, 182, 232, 232, 234, 236, 236, 239, 246, 250, 250, 254, 271, 271, 276, 291]}, "(ζ, ζ, 0)": {"ζ = 0": [0, 0, 0, 69, 69, 89, 101, 101, 101, 102, 102, 103, 117, 120, 120, 127, 127, 127, 127, 132, 137, 140, 140, 146, 146, 146, 146, 153, 153, 159, 159, 172, 172, 179, 226, 228, 232, 232, 241, 241, 249, 249, 252, 262, 265, 265, 277, 291], "ζ = 1/4*": [29, 35, 61, 69, 73, 86, 90, 99, 101, 106, 107, 108, 109, 110, 117, 119, 125, 127, 132, 136, 137, 140, 141, 144, 147, 147, 147, 154, 155, 156, 158, 171, 171, 180, 228, 232, 232, 234, 242, 243, 250, 250, 252, 259, 263, 264, 277, 293], "ζ = 1/2": [52, 56, 64, 70, 81, 85, 87, 97, 100, 105, 106, 106, 110, 110, 117, 118, 127, 129, 130, 130, 134, 138, 139, 140, 145, 145, 151, 151, 152, 160, 160, 169, 170, 181, 232, 232, 234, 242, 242, 244, 246, 252, 253, 254, 259, 265, 276, 293]}, "(0, 0, ζ)": {"ζ = 0": [0, 0, 0, 69, 69, 89, 101, 101, 101, 102, 102, 103, 117, 120, 120, 127, 127, 127, 127, 132, 137, 140, 140, 146, 146, 146, 146, 153, 153, 159, 159, 172, 172, 179, 226, 228, 232, 232, 241, 241, 249, 249, 252, 262, 265, 265, 277, 291], "ζ = 1/2*": [71, 71, 84, 84, 86, 93, 93, 94, 95, 101, 101, 109, 114, 114, 114, 123, 126, 126, 129, 132, 134, 136, 136, 138, 140, 144, 151, 153, 156, 156, 168, 168, 194, 200, 233, 237, 237, 241, 241, 243, 243, 250, 252, 254, 256, 265, 267, 267], "ζ = 1": [69, 69, 69, 72, 73, 84, 84, 85, 85, 99, 99, 108, 110, 116, 116, 117, 123, 130, 134, 134, 137, 137, 140, 143, 143, 153, 153, 160, 161, 162, 165, 165, 166, 182, 232, 232, 234, 236, 236, 239, 246, 250, 250, 254, 271, 271, 276, 291]}}, "density_of_states": {"bin_width_cm-1": 20, "percent_of_modes": [0, 0, 1, 6, 10, 15, 16, 15, 5, 1, 1, 8, 12, 7, 1]}, "mean_frequency_cm-1": 160, "mean_frequency_by_element_cm-1": {"Ta": 133, "Ge": 205}, "debye_temperature_of_the_mean_frequency_K": 307, "widest_gap_cm-1": 0, "zero_point_energy_meV_per_atom": 29.8, "vibrational_free_energy_meV_per_atom": {"50 K": 29, "100 K": 26, "200 K": 6, "298 K": -24, "600 K": -161, "1000 K": -401}, "vibrational_entropy_J_per_K_mol_atoms": {"50 K": 3.2, "100 K": 11.5, "200 K": 25.1, "298 K": 34.2, "600 K": 51.1, "1000 K": 63.8}, "isochoric_heat_capacity_J_per_K_mol_atoms": {"50 K": 7.5, "100 K": 16.3, "200 K": 22.1, "298 K": 23.6, "600 K": 24.6, "1000 K": 24.8}, "isochoric_specific_heat_at_298_K_J_per_g_K": 0.168, "mean_on_site_force_constant_N_per_m": {"Ta": 214, "Ge": 197}, "rms_displacement_along_one_axis_at_298_K_Å": {"Ta": 0.059, "Ge": 0.066}, "rms_displacement_along_one_axis_at_0_K_Å": {"Ta": 0.028, "Ge": 0.036}, "rms_displacement_by_axis_at_298_K_Å": {"Ta": {"c": 0.064, "perpendicular to c": 0.056}, "Ge": {"c": 0.077, "perpendicular to c": 0.06}}}, "structure": {"cell": {"a": 10.106, "c": 5.16}, "sites": [["Ta", "4b", 0, 0.5, 0.25], ["Ta", "16k", 0.0745, 0.2231, 0], ["Ge", "4a", 0, 0, 0.25], ["Ge", "8h", 0.1667, 0.6667, 0]], "relaxed_in": "r²SCAN", "starting_structure": "a calculated one from the Materials Project"}, "ground_state": {"method": "r²SCAN", "program": "dft", "energy_above_hull_meV_per_atom": 21, "magnetic_order": "none"}, "notes_on_the_results": {"notes": ["The zone's boundary is listed only where a wave doubles the cell. The softest mode there has 80% of its kinetic energy on Ta and 20% on Ge, and moves the atoms mostly along c.", "The spectrum has no gap wider than 6 cm⁻¹.", "The remaining notes are on the crystal's structure and ground state.", "The crystal lies 21 meV per atom above another structure of this formula, one from our own calculations in space group I4/mcm too but with its atoms arranged differently.", "Spin–orbit coupling takes the ground state's density of states at the Fermi level from 0.41 to 0.32 per eV per atom."]}, "run_times": {"this_property": ["r²SCAN single point (16 atoms, 384 k-points): 35 s on 4 vCPUs (AMD EPYC).", "r²SCAN single point, 64 runs: from 51 s (16 atoms, 384 k-points) to 10 min (96 atoms, 64 k-points) on 16 vCPUs, summing to 4.8 h.", "phonopy, phonon spectrum and thermal properties from given force constants (16 atoms): 3 s on 4 vCPUs (AMD EPYC).", "phonopy, phonon density of states from given force constants (16 atoms): 2 s on 4 vCPUs (AMD EPYC).", "phonopy, phonon dispersion from given force constants (16 atoms): 2 s on 4 vCPUs (AMD EPYC).", "Together these used 77 vCPU-hours."]}}